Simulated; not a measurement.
{"material": "amorphous Al₅₃La₄₇ oxide", "family": "amorphous high-κ oxides", "design": {"base": "Al", "second": "La", "second_percent": 47, "third": null, "third_percent": 0, "fourth": null, "fourth_percent": 0, "nitrogen": 0}, "nominal_atomic_percent": {"Al": 21.2, "La": 18.8, "O": 60.0}, "method": "One cell of this glass, which learned potentials quenched from the melt and DFT then relaxed. One cell's values scatter about the glass's. Springs kept the hot anions from pairing. So fast a quench leaves more disorder than a real glass has, and the composition may really crystallise or unmix. VASP then calculated the cells in r²SCAN+rVV10 at one k-point, without spin. A cell counts as relaxed if no force is over 0.15 eV/Å. A learned potential proposes how the ions follow a strain or a field, and directions in which it slides are pinned. That can leave one cell's modulus a fifth too high. The moduli are Voigt's averages, an upper bound. Neighbours are counted within 1.32 times the cation's usual distance to its three nearest anions, and their means are over the cations. The mean bond length averages each kind of bond's median. The formation energy is from the elements' crystals and molecules, whose runs had their own cutoff and k-meshes, with no correction. The electrons' responses are plain r²SCAN's. The spectrum is of independent electrons on a finer mesh, with the empty bands raised by HSE06's shift. Tauc's line is fitted where α is 30,000 to 200,000 per cm, and no gap is given where it ends well below the cells' lowest transitions. The index is at 633 nm, from ε∞ in a finite field, with that spectrum's dispersion.", "check_against_measurements": {"summary": "Against measurements on dense films and bulk glasses of oxides and oxynitrides, this method's mean error, and its root-mean-square error in a change, were: density 1% low and 5% (45 cases); Young's modulus 18% low and 21% (29 cases); index 1% high and 3% (34 cases); dielectric constant κ 3% low and 37% (76 cases); Tauc gap 13% low and 23% (31 cases, and 1 with no value). Over amorphous materials of all sorts, they were 1% high and 2% for 50 bond lengths, and 1% high and 13% for 53 coordination numbers. No formation energy or thermal conductivity was compared.", "properties": {"density": {"bar": "met", "least_change_taken_as_resolved": "12%"}, "Young's modulus": {"bar": "missed, with an error in a change of 21% (23% among films), against a bar of 11% and 64% for predicting no change", "least_change_taken_as_resolved": "26%"}, "refractive index": {"bar": "missed, with an error in a change of 4.1% among films, against a bar of 3.5% and 19% for predicting no change", "least_change_taken_as_resolved": "7%"}, "dielectric constant κ": {"bar": "missed, with an error in a change of 37% (45% among films), against a bar of 15% and 90% for predicting no change", "least_change_taken_as_resolved": "57%"}, "Tauc gap": {"bar": "missed, with an error in a change of 23%, against a bar of 9% and 39% for predicting no change", "least_change_taken_as_resolved": "26%"}, "mean bond length": {"bar": "missed, with an error in a change of 2.7% among films, against a bar of 2% and 22% for predicting no change", "least_change_taken_as_resolved": "4%"}, "mean coordination number": {"bar": "missed, with an error in a change of 13% (15% among films), against a bar of 10% and 69% for predicting no change", "least_change_taken_as_resolved": "17%"}}}, "atoms_in_the_cell": {"Al": 21, "La": 19, "O": 60}, "density_g_per_cm3": 4.867, "youngs_modulus_gpa": 101.156, "mean_coordination": 5.55, "mean_bond_length_angstrom": 2.227, "formation_energy_ev_per_atom": -3.496, "static_dielectric_constant": 15.466, "refractive_index": 1.874, "tauc_gap_ev": 5.738, "bulk_modulus_gpa": 84.395, "shear_modulus_gpa": 38.899, "electronic_dielectric_constant": 3.429, "hse06_gap_between_levels_at_gamma_ev": 5.131, "failures": [], "structure_from_the_learned_potential": {"cubic_cell_side_angstrom": 11.232, "positions_angstrom": {"Al": [[7.634, 6.668, 4.073], [2.805, 10.152, 6.072], [2.333, 1.349, 1.66], [3.557, 9.782, 9.116], [6.463, 8.93, 9.418], [6.101, 5.258, 6.184], [6.027, 2.407, 5.273], [5.851, 7.513, 1.791], [1.3, 10.475, 10.905], [8.298, 6.148, 1.446], [6.314, 0.999, 2.696], [0.431, 5.134, 6.881], [2.068, 5.18, 2.217], [8.58, 7.975, 10.632], [8.691, 1.099, 4.514], [4.991, 1.511, 10.997], [4.32, 10.183, 2.963], [4.536, 1.019, 7.843], [0.724, 8.375, 5.924], [9.153, 9.31, 4.796], [10.909, 1.562, 0.038]], "La": [[0.826, 11.16, 3.928], [6.431, 5.156, 9.991], [8.397, 7.173, 7.277], [2.657, 3.133, 5.427], [3.238, 6.54, 7.581], [8.444, 10.215, 1.432], [0.034, 7.755, 2.164], [9.078, 10.765, 8.877], [10.65, 4.585, 10.465], [6.114, 9.997, 5.766], [0.372, 7.979, 9.407], [3.238, 7.175, 11.181], [3.481, 7.359, 4.146], [1.065, 0.849, 7.994], [8.789, 3.305, 7.414], [10.605, 3.572, 3.328], [7.932, 2.494, 0.429], [2.842, 3.665, 9.882], [5.06, 4.33, 2.087]], "O": [[7.016, 9.359, 7.794], [7.667, 5.54, 5.379], [6.113, 0.844, 0.969], [3.395, 1.873, 0.407], [5.99, 10.658, 3.303], [2.31, 6.938, 2.145], [4.857, 9.023, 9.965], [8.353, 10.81, 5.315], [1.414, 8.854, 0.295], [2.691, 8.316, 6.142], [7.644, 9.668, 10.495], [9.905, 9.681, 3.256], [0.593, 2.432, 10.014], [0.336, 5.196, 2.045], [3.907, 10.526, 7.498], [9.999, 1.35, 7.786], [0.276, 4.16, 5.409], [7.481, 7.79, 1.224], [1.294, 5.902, 10.097], [3.056, 4.857, 3.68], [2.005, 4.485, 7.4], [0.098, 10.491, 9.564], [2.321, 0.715, 5.572], [8.07, 1.182, 2.823], [1.551, 2.271, 2.962], [0.741, 6.872, 6.92], [0.872, 0.52, 0.872], [7.469, 4.612, 1.415], [1.074, 8.515, 4.149], [5.253, 6.302, 0.703], [5.068, 6.669, 6.074], [9.422, 8.321, 8.982], [10.243, 2.894, 0.996], [3.934, 9.826, 4.656], [7.706, 8.262, 4.842], [2.596, 8.324, 8.956], [2.619, 11.009, 9.891], [1.007, 10.067, 6.541], [10.231, 5.056, 7.937], [3.184, 2.117, 7.907], [5.517, 2.272, 3.562], [5.164, 3.85, 5.735], [5.562, 3.215, 11.064], [6.062, 6.535, 3.251], [9.16, 6.281, 11.144], [7.789, 2.373, 5.344], [9.393, 0.648, 11.044], [10.109, 8.48, 5.981], [3.023, 4.619, 0.88], [4.176, 5.513, 9.44], [5.336, 0.934, 9.386], [9.877, 8.745, 0.436], [4.571, 8.644, 2.152], [3.01, 11.173, 2.448], [7.172, 7.317, 9.565], [6.934, 5.015, 7.729], [9.038, 6.394, 3.009], [5.547, 1.115, 6.377], [8.484, 3.549, 9.733], [10.384, 1.42, 4.362]]}}, "structure_relaxed_by_dft": {"cubic_cell_side_angstrom": 11.243, "positions_angstrom": {"Al": [[7.638, 6.676, 4.083], [2.821, 10.171, 6.077], [2.331, 1.336, 1.661], [3.566, 9.793, 9.126], [6.469, 8.939, 9.43], [6.104, 5.262, 6.193], [6.037, 2.412, 5.274], [5.856, 7.516, 1.798], [1.299, 10.471, 10.913], [8.316, 6.159, 1.45], [6.321, 0.993, 2.697], [0.429, 5.157, 6.888], [2.067, 5.187, 2.222], [8.595, 7.99, 10.652], [8.702, 1.102, 4.523], [4.999, 1.512, 11.008], [4.32, 10.19, 2.967], [4.541, 1.024, 7.841], [0.726, 8.396, 5.93], [9.154, 9.323, 4.809], [10.919, 1.56, 0.029]], "La": [[0.831, 11.17, 3.953], [6.44, 5.165, 10.001], [8.404, 7.174, 7.284], [2.672, 3.13, 5.437], [3.24, 6.55, 7.587], [8.456, 10.234, 1.435], [0.033, 7.76, 2.167], [9.1, 10.756, 8.879], [10.653, 4.591, 10.484], [6.118, 10.011, 5.774], [0.374, 7.955, 9.41], [3.239, 7.172, 11.196], [3.483, 7.371, 4.148], [1.073, 0.854, 8.007], [8.822, 3.319, 7.427], [10.629, 3.566, 3.332], [7.943, 2.496, 0.441], [2.854, 3.663, 9.884], [5.052, 4.317, 2.07]], "O": [[7.013, 9.36, 7.798], [7.672, 5.548, 5.39], [6.129, 0.854, 0.966], [3.411, 1.871, 0.427], [5.998, 10.659, 3.296], [2.313, 6.939, 2.152], [4.859, 9.022, 9.978], [8.35, 10.825, 5.322], [1.41, 8.847, 0.288], [2.691, 8.331, 6.142], [7.654, 9.675, 10.502], [9.907, 9.693, 3.265], [0.599, 2.442, 10.024], [0.332, 5.204, 2.044], [3.913, 10.542, 7.51], [10.008, 1.353, 7.796], [0.24, 4.18, 5.426], [7.486, 7.792, 1.218], [1.3, 5.886, 10.113], [3.053, 4.852, 3.684], [2.008, 4.503, 7.388], [0.102, 10.492, 9.565], [2.355, 0.732, 5.576], [8.078, 1.187, 2.83], [1.549, 2.268, 2.961], [0.739, 6.895, 6.935], [0.87, 0.515, 0.86], [7.485, 4.624, 1.387], [1.065, 8.516, 4.149], [5.258, 6.305, 0.709], [5.067, 6.675, 6.094], [9.441, 8.311, 9.003], [10.255, 2.892, 0.99], [3.937, 9.846, 4.661], [7.712, 8.269, 4.861], [2.598, 8.341, 8.955], [2.622, 11.013, 9.905], [1.018, 10.102, 6.516], [10.243, 5.085, 7.952], [3.184, 2.12, 7.916], [5.518, 2.268, 3.564], [5.167, 3.85, 5.742], [5.558, 3.222, 11.075], [6.065, 6.534, 3.258], [9.202, 6.311, 11.173], [7.802, 2.389, 5.346], [9.4, 0.654, 11.042], [10.123, 8.516, 6.007], [3.025, 4.623, 0.883], [4.181, 5.52, 9.441], [5.331, 0.945, 9.39], [9.886, 8.775, 0.445], [4.572, 8.641, 2.166], [2.996, 11.165, 2.449], [7.19, 7.327, 9.584], [6.946, 5.021, 7.734], [9.042, 6.41, 3.018], [5.553, 1.12, 6.378], [8.482, 3.555, 9.744], [10.398, 1.415, 4.371]]}}, "run_times": ["melt and quench on the learned potential PET-MAD-S 1.6 (with VASP's single points, to correct its pressure), 6 runs (100 atoms): 5,650 to 7,904 s each on 4 vCPUs (AMD EPYC).", "r²SCAN+rVV10 relaxation in VASP, 6 runs (100 atoms): 570 to 964 s each on 16 vCPUs (AMD EPYC).", "r²SCAN response to a field in VASP, 4 runs (100 atoms): 1,645 to 2,413 s each on 16 vCPUs (AMD EPYC, Intel Xeon).", "r²SCAN response to a field in VASP (again, by damped steps, as the Born charges had missed their sum rule) (100 atoms): 3,191 s on 16 vCPUs (AMD EPYC).", "r²SCAN+rVV10 force constants in VASP, 4 runs (100 atoms): 1,135 to 1,813 s each on 16 vCPUs (AMD EPYC, Intel Xeon).", "r²SCAN+rVV10 elastic constants in VASP, 6 runs (100 atoms): 1,162 to 1,896 s each on 16 vCPUs (AMD EPYC, Intel Xeon).", "HSE06 levels in VASP, 4 runs (100 atoms): 289 to 446 s each on 16 vCPUs (AMD EPYC).", "r²SCAN optical spectrum in VASP, 4 runs (100 atoms): 803 to 1,506 s each on 16 vCPUs (AMD EPYC)."]}